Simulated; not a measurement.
{"formula": "Cs4CuAuAs2", "space_group": "C2/m", "property": "electric field gradients and quadrupole couplings", "method": {"name": "r²SCAN+rVV10", "program": "dft", "known_error": "These runs use's own PAW data, which differ from the ground state's."}, "notes": ["The gradients are for atoms at rest. Vzz is the tensor's principal value of largest size. A coupling is the size of eQVzz/h, for the isotope's tabulated quadrupole moment Q (Stone, IAEA, INDC(NDS)-0833, 2021).", "Spin–orbit coupling is left out, which can move the gradients at and beside Au. In our tests it moved some heavy elements' by next to nothing, and Bi's in Bi₂Se₃ by over half."], "caution": "The crystal's structure or ground state is in some doubt; see the notes after the results.", "values": {"sites": {"Cs": {"Vzz_1e21_V_per_m2": -6.83, "asymmetry": 0.26, "isotope": "133Cs", "quadrupole_coupling_size_MHz": 0.567, "highest_NQR_line_MHz": 0.121}, "Cu": {"Vzz_1e21_V_per_m2": -9.04, "asymmetry": 0.14, "isotope": "63Cu", "quadrupole_coupling_size_MHz": 48.1, "highest_NQR_line_MHz": 24.1}, "Au": {"Vzz_1e21_V_per_m2": -54.6, "asymmetry": 0.07, "Vzz_axis": "towards a neighbouring As", "isotope": "197Au", "quadrupole_coupling_size_MHz": 722, "highest_NQR_line_MHz": 361}, "As": {"Vzz_1e21_V_per_m2": 8.92, "asymmetry": 0.34, "isotope": "75As", "quadrupole_coupling_size_MHz": 67.1, "highest_NQR_line_MHz": 34.2}}}, "structure": {"cell": {"a": 7.751, "b": 11.065, "c": 6.418, "beta": 90.99}, "sites": [["Cs", "8j", 0.1533, 0.3305, 0.2522], ["Cu", "2a", 0, 0, 0], ["Au", "2c", 0, 0, 0.5], ["As", "4i", 0.2317, 0, 0.2338]], "relaxed_in": "r²SCAN+rVV10", "starting_structure": "a calculated one from the Open Quantum Materials Database"}, "ground_state": {"method": "r²SCAN+rVV10", "program": "dft", "energy_above_hull_meV_per_atom": 0, "magnetic_order": "none"}, "notes_on_the_results": {"notes": ["By Löwdin's projections in the DFT code, Au's d orbitals hold 9.66 electrons, and dxy + dx²−y² − (dxz + dyz)/2 − dz² is +0.16, with z along the axis of Vzz. These counts move charge from anions to cations, so they compare only between sites with like neighbours, and to about 0.03 electron. A positive imbalance makes Vzz more positive, but uneven p orbitals, which aren't counted, often outweigh it.", "The gradient at Au is less sure than the known error says. Those of linear gold(I) were 11 to 38% too small, and those of square-planar gold(III) up to 1.9 mm/s off, most of all where the measured one is near zero.", "The remaining notes are on the crystal's structure and ground state.", "At its size, the gap in r²SCAN+rVV10 is typically 20 to 40% too narrow, by our tests, and can be under half the real one."]}, "run_times": {"this_property": ["r²SCAN+rVV10 single point with electric field gradients (8 atoms, 144 k-points): 68 s on 4 vCPUs (Intel Xeon).", "r²SCAN+rVV10 single point (8 atoms, 144 k-points): 74 s on 4 vCPUs (Intel Xeon).", "Together these used 9.5 vCPU-minutes."]}}